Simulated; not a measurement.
{"formula": "CaLaSn", "space_group": "I4/mmm", "property": "Mössbauer parameters", "of": {"nucleus": "119Sn"}, "method": {"name": "r²SCAN", "program": "dft", "known_error": "In our tests its isomer shifts missed 27 measured ones by 0.12 mm/s on average, and its splittings were typically a quarter off, and too large for tin(II)."}, "notes": ["The parameters are for atoms at rest. Velocities are for the γ ray of 23.87 keV. The splitting has the sign of eQVzz, for the excited level's tabulated quadrupole moment Q of −132 mb (Stone, IAEA, INDC(NDS)-0833, 2021).", "The isomer shift is against CaSnO₃ or SnO₂, from the density at the nucleus by a straight line that is fitted to the measured shifts of 27 sites. How well it ranks similar crystals hasn't been tested.", "Spin–orbit coupling is left out, which can move the gradients at and beside Sn. In our tests it moved some heavy elements' by next to nothing, and Bi's in Bi₂Se₃ by over half."], "structure": {"cell": {"a": 4.79, "c": 17.477}, "sites": [["Ca", "4c", 0, 0.5, 0], ["La", "4e", 0, 0, 0.1743], ["Sn", "4e", 0, 0, 0.3637]], "relaxed_in": "r²SCAN", "starting_structure": "a guess, made by putting other elements into another crystal's structure, and relaxing or resizing it with learned potentials"}, "values": {"sites": {"Sn": {"isomer_shift_mm_per_s": 1.81, "quadrupole_splitting_mm_per_s": 0.06, "Vzz_1e21_V_per_m2": -0.68, "asymmetry": 0, "Vzz_axis": "along c (towards a neighbouring La)"}}}, "ground_state": {"method": "r²SCAN", "program": "dft", "energy_above_hull_meV_per_atom": 0, "magnetic_order": "none"}, "notes_on_the_results": {"notes": ["By Löwdin's projections, Sn's valence shell holds 1.42 s and 3.43 p electrons, of which the p orbital along the axis of Vzz holds 1.16 electrons, and the two across it 1.13 each on average. These counts move charge from anions to cations, so they compare only between sites with like neighbours, and to about 0.03 electron. In our tests an imbalance of under 0.2 electron followed the gradient poorly. In a few test crystals an s electron was worth about +3.6 mm/s of shift, and a p electron −0.4."]}, "run_times": {"this_property": ["r²SCAN single point with electric field gradients (6 atoms, 1,944 k-points): 10 s on 16 vCPUs (AMD EPYC).", "r²SCAN single point with electric field gradients (6 atoms, 1,125 k-points): 22 s on 4 vCPUs (AMD EPYC).", "r²SCAN single point (6 atoms, 512 k-points): 23 s on 4 vCPUs (AMD EPYC).", "Together these used 5.7 vCPU-minutes."]}}